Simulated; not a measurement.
{"formula": "Cr3SeI7", "space_group": "P3m1", "property": "electric field gradients and quadrupole couplings", "method": {"name": "r²SCAN+U+rVV10 (U = 1 eV on Cr)", "program": "dft", "known_error": "In our tests on 74 crystals, none a known magnet or with a U, 83 quadrupole couplings lay typically 10% from the measured ones, but small ones can be far off, and in four salts with nearly degenerate d orbitals Fe's Mössbauer splittings were mostly 1.6 to 3 times too large."}, "notes": ["The gradients are for atoms at rest. Vzz is the tensor's principal value of largest size. A coupling is the size of eQVzz/h, for the isotope's tabulated quadrupole moment Q (Stone, IAEA, INDC(NDS)-0833, 2021). A site's number counts its element's sites in the structure's order.", "Spin–orbit coupling is left out, which can move the gradients at and beside I. In our tests it moved some heavy elements' by next to nothing, and Bi's in Bi₂Se₃ by over half.", "The gradients are those of the magnetic state, whose order, uneven filling of the orbitals or slight distortion can give a site a gradient or an asymmetry that the structure's symmetry forbids. Where it makes a site's atoms differ, the largest is given. An NQR line leaves out the hyperfine field of that order, which would split it.", "The remaining notes are on the crystal's structure and ground state.", "In our tests on five chlorides and bromides, the gap in r²SCAN with a U was up to 1.5 eV too narrow.", "With spin–orbit coupling a gap in r²SCAN+U+rVV10 is usually too narrow, so it needn't be nearer the real one than the gap without.", "r²SCAN+U+rVV10 can choose the wrong magnetic order, or give one to a crystal that really has none."], "structure": {"cell": {"a": 7.837, "c": 6.524}, "sites": [["Cr", "3d", 0.1604, 0.8396, 0], ["Se", "1a", 0, 0, 0.1959], ["I", "1b", "1/3", "2/3", 0.7588], ["I", "3d", 0.4984, 0.5016, 0.2363], ["I", "3d", 0.8366, 0.1634, 0.7512]], "relaxed_in": "r²SCAN+U+rVV10 (U = 1 eV on Cr)", "starting_structure": "a calculated one, made by putting other elements into a structure from the Materials Project or the Crystallography Open Database and relaxing it with the learned potential PET-OMat"}, "values": {"sites": {"Cr": {"Vzz_1e21_V_per_m2": -0.84, "asymmetry": 0.08, "isotope": "53Cr", "quadrupole_coupling_size_MHz": 3.03, "highest_NQR_line_MHz": 1.52}, "Se": {"Vzz_1e21_V_per_m2": -5.85, "asymmetry": 0.0}, "I1": {"Vzz_1e21_V_per_m2": -7.4, "asymmetry": 0.0, "Vzz_axis": "along c", "isotope": "127I", "quadrupole_coupling_size_MHz": 123, "highest_NQR_line_MHz": 36.9}, "I2": {"Vzz_1e21_V_per_m2": -46.3, "asymmetry": 0.32, "Vzz_axis": "at 89° to its shortest bond (to Cr)", "isotope": "127I", "quadrupole_coupling_size_MHz": 771, "highest_NQR_line_MHz": 227}, "I3": {"Vzz_1e21_V_per_m2": -47.3, "asymmetry": 0.0, "Vzz_axis": "at 90° to its shortest bond (to Cr)", "isotope": "127I", "quadrupole_coupling_size_MHz": 786, "highest_NQR_line_MHz": 236}}}, "ground_state": {"method": "r²SCAN+U+rVV10", "program": "dft", "energy_above_hull_meV_per_atom": 28, "magnetic_order": "ferromagnetic"}, "notes_on_the_results": {"notes": ["By Löwdin's projections, I1's p orbital along the axis of Vzz holds 1.77 electrons, and the two across it 1.73 each on average; I2's p orbital along the axis of Vzz holds 1.94 electrons, and the two across it 1.67 each on average; I3's p orbital along the axis of Vzz holds 1.94 electrons, and the two across it 1.66 each on average. These counts move charge from anions to cations, so they compare only between sites with like neighbours, and to about 0.03 electron. In our tests such counts followed large changes of a gradient, but not always those of about 10%."]}, "run_times": {"this_property": ["r²SCAN+U+rVV10 single point with electric field gradients (11 atoms, 150 k-points, spin-polarised): 61 s on 16 vCPUs (Intel Xeon).", "r²SCAN+U+rVV10 single point (11 atoms, 150 k-points, spin-polarised): 60 s on 16 vCPUs (Intel Xeon).", "Together these used 32 vCPU-minutes."]}}